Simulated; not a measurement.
{"formula": "PdAl2", "space_group": "I4/mmm", "property": "Bader charges", "method": {"name": "r²SCAN, with Bader's analysis of the density", "program": "our DFT code", "known_error": "In our tests on over 100 crystals, our DFT code's and VASP's mean charges of an element differed by 0.01 e in the median, and by about 0.3 e at most, in perchlorates, where our DFT code's match a calculation with all the electrons."}, "notes": ["A Bader charge is not an oxidation state: in a salt it's usually smaller, and in an alloy it also counts how the atoms share the space.", "Our own script averages the atoms' charges, and gives any maximum of the density on a bond between two like atoms of a non-metal or metalloid to those atoms.", "Electrons between the atoms, as in an electride, count as an atom's unless the density has a maximum there."], "caution": "The crystal's structure or ground state is in some doubt; see the notes after the results.", "structure": {"cell": {"a": 3.317, "c": 8.13}, "sites": [["Pd", "2a", 0, 0, 0], ["Al", "4e", 0, 0, 0.3381]], "relaxed_in": "r²SCAN", "starting_structure": "a calculated one from the Alexandria database"}, "values": {"mean_charges_e": {"Pd": -2.19, "Al": 1.1}, "mean_basin_volumes_Å3": {"Pd": 24.3, "Al": 10.2}}, "ground_state": {"method": "r²SCAN", "program": "our DFT code", "energy_above_hull_meV_per_atom": 83, "magnetic_order": "none"}, "notes_on_the_results": {"notes": ["The remaining notes are on the crystal's structure and ground state.", "Another structure of this formula, one from the Materials Project in space group Fm-3m, lies 44 meV per atom below the crystal."]}, "run_times": {"this_property": ["Our DFT code, r²SCAN single point with Bader charges (3 atoms, 4,608 k-points): 13 s on 4 vCPUs (Intel Xeon)."]}}